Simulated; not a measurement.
{"formula": "LiCoO2", "space_group": "R-3m", "property": "an insulator's gap by self-consistent GW, the same whatever the starting functional", "method": {"name": "QSGW, starting from the crystal as relaxed in r²SCAN+U (U = 2.3 eV on Co)", "program": "VASP 6.6.1; our DFT code", "as_run": ["QSGW, by VASP on top of our DFT code's G₀W₀, on the structure that r²SCAN+U relaxed in our DFT code, without spin–orbit coupling or phonons. Starting from HSE06, the levels and orbitals are iterated in both G and the screening."], "by_quantity": ["band gap, least direct gap: QSGW"], "in_general": "Quasiparticle self-consistent GW iterates the levels and orbitals until they reproduce themselves, so it doesn't depend on the starting functional. Its screening lacks the attraction between electrons and holes and is too weak, so its gaps were 0.55 eV wider than measured ones on average over 154 crystals (Großmann and colleagues, 2025). Spin–orbit coupling and phonons, which both narrow gaps, are left out. Our DFT code calculates the first step and VASP the further cycles. Our own scripts extrapolate the first step in plane waves and k-points, add the cycles' change, corrected for their coarse mesh, and interpolate onto denser bands."}, "values": {"band_gap_by_QSGW_in_eV": 4.53, "least_direct_gap_by_QSGW_in_eV": 4.64}, "structure": {"cell": {"a": 2.807, "c": 14.002}, "sites": [["Li", "3a", 0, 0, 0], ["Co", "3b", 0, 0, 0.5], ["O", "6c", 0, 0, 0.2398]], "relaxed_in": "r²SCAN+U (U = 2.3 eV on Co)", "starting_structure": "a measured one from the Crystallography Open Database"}, "notes_on_the_results": {"notes": ["QSGW, by VASP on top of our DFT code's G₀W₀, on the structure that r²SCAN+U relaxed in our DFT code, without spin–orbit coupling or phonons. Starting from HSE06, the levels and orbitals are iterated in both G and the screening.", "Band gap by QSGW: 4.53 eV, indirect, from a point near k = (0.12, 0.06, 1.44) to a point near k = (0.27, 0, 1.14). The least direct gap is 4.64 eV, at a point near k = (0.23, 0, 1.17). Here k is in the reciprocal axes of the conventional cell.", "Between the two edge states HSE06 gives a gap of 4.23 eV, one step of GW from it gives 4.41 and QSGW gives 4.53.", "If the gap lies between d levels of Co, it is among the least sure in GW, and two starts can differ by over 0.5 eV. "], "on_the_method": {"caveats": ["The numerical error is about ±0.24 eV, its largest part from the wide broadening with which the cycles were run."], "uncertainty_of_the_calculation": {"band gap": "0.24 eV"}}}, "run_times": {"this_calculation": ["Our DFT code, G₀W₀@HSE06 quasiparticle energies with their ground state, 2 runs (4 atoms, 88 bands, 100 eV screening cutoff): 73 s (128 k-points) and 2.8 min (256 k-points) on 4 vCPUs (Intel Xeon).", "Our DFT code, G₀W₀@r²SCAN quasiparticle energies with their ground state, 4 runs (4 atoms, 16 k-points): from 3 s (88 bands, 100 eV screening cutoff) to 6.8 min (1,079 bands, 600 eV screening cutoff) on 4 vCPUs (Intel Xeon), summing to 9.1 min.", "Our DFT code, r²SCAN+U single point with band energies (4 atoms, 1,323 k-points, bands at 23 k-points): 3 s on 4 vCPUs (Intel Xeon)."]}}